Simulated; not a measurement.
{"formula": "Ti4FePt5", "space_group": "P4/mmm", "property": "plasma frequency and Fermi velocity", "method": {"name": "r²SCAN", "program": "The DFT code and BoltzTraP2 26.3.1", "known_error": "In our tests on 28 metals, its plasma frequencies missed the measured ones by 13% in the median and were mostly too high, most of all in the magnets Fe and FeSn, at 1.7 and 2.6 times the measured."}, "notes": ["BoltzTraP2 interpolated the bands from 891 irreducible k-points. The sums over the Fermi surface are at 300 K, without spin–orbit coupling. The plasma frequency is Drude's, unscreened. All electrons are taken to have one mean free path λ, which isn't calculated. Correlations that make electrons heavier are left out.", "These are the figures of the magnetic order that is given, and can change much with that order.", "The remaining notes are on the crystal's structure and ground state.", "r²SCAN puts the magnetic metals Cr, Fe and Co too low in energy beside many of their compounds, so one that has been made can seem unstable, most of all where that element is among its competing phases.", "r²SCAN can give a metal moments that are too large, or that the real one lacks, and can choose the wrong order."], "structure": {"cell": {"a": 3.342, "c": 13.79}, "sites": [["Ti", "2g", 0, 0, 0.1877], ["Ti", "2g", 0, 0, 0.3976], ["Fe", "1a", 0, 0, 0], ["Pt", "1d", 0.5, 0.5, 0.5], ["Pt", "2h", 0.5, 0.5, 0.0972], ["Pt", "2h", 0.5, 0.5, 0.2988]], "relaxed_in": "r²SCAN", "starting_structure": "a calculated one from the Alexandria database"}, "values": {"plasma_frequency_eV": 4.74, "rms_fermi_velocity_1e5_m_per_s": 4.03, "resistivity_times_mean_free_path_1e-16_ohm_m2": 9.76, "lowest_plasma_frequency_eV": 3.24, "highest_plasma_frequency_eV": 5.33, "resistivity_times_mean_free_path_along_best_axis_1e-16_ohm_m2": 7.87, "resistivity_times_mean_free_path_along_worst_axis_1e-16_ohm_m2": 18.8, "spin_polarisation_of_current_percent": -2}, "ground_state": {"method": "r²SCAN", "program": "dft", "energy_above_hull_meV_per_atom": 96, "magnetic_order": "ferrimagnetic"}, "notes_on_the_results": {"notes": ["The plasma frequency is 5.33 eV in the ab plane and 3.24 along c, with a root mean square of 4.74.", "The resistivity times λ is 7.87 × 10⁻¹⁶ Ω m² in the ab plane and 18.8 along c, with a harmonic mean of 9.76.", "The mean plasma frequency is 3.31 eV for the majority spin and 3.39 eV for the minority spin, which add in squares. In these sums the two spins have 0.21 and 0.60 states per eV and atom, with root-mean-square velocities of 5.51 and 3.35 × 10⁵ m/s. With one relaxation time, the current's spin polarisation is 2%, in favour of the minority spin."]}, "run_times": {"this_property": ["r²SCAN single point with band energies, 8 runs (10 atoms, 576 k-points, spin-polarised): from 16 s (bands at 445 k-points) to 67 s (bands at 320 k-points) on 16 vCPUs, summing to 5.2 min.", "BoltzTraP2, band interpolation and Boltzmann transport, 4 runs (10 atoms, 20 bands): from 10 s (63 irreducible k-points) to 21 s (891 irreducible k-points) on 4 vCPUs (AMD EPYC), summing to 57 s.", "Together these used 88 vCPU-minutes."]}}